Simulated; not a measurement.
{"formula": "BaSnSi3O9", "space_group": "P-6c2", "property": "point defect", "of": {"defect": "N on O's site", "site": ["O", "6k", 0.4173, 0.2774, 0.25]}, "method": {"name": "HSE06 supercell at one k-point, with the atoms held where r²SCAN left them after a search in PBEsol, and corrected for its size", "program": "VASP 6.6.1, with our DFT code for the band gap and the permittivities, and pydefect 0.10.1 for the correction", "known_error": "Only two deep acceptors' levels were checked, which were 0.06 and 0.13 eV deeper than measured."}, "notes": ["VASP then ran HSE06 on three of the defect's structures and on the perfect cell, with the atoms held. Those are the states that were stable in r²SCAN or might become so, and the hybrid hasn't tested any other charge. The valence-band top is the perfect cell's highest level, moved by r²SCAN's step from its k-point to the true top, and the gap of 5.8 eV is HSE06's by our DFT code. These values leave out spin–orbit coupling, which hardly changes the ground state's gap.", "Only the nearest neighbours are listed, so longer bonds may be left out.", "The remaining notes are on the crystal's structure and ground state.", "The gap in r²SCAN is typically 20 to 30% too narrow, by our tests."], "caution": "Some of these results are doubtful; see the notes after them.", "values": {"host_band_gap_eV": 5.8, "stable_charges": [0, -1], "further_charges_may_be_stable": true, "transition_levels": [{"charges": "0/-1", "above_valence_band_eV": 2.6, "below_conduction_band_eV": 3.19}]}, "structure": {"cell": {"a": 6.753, "c": 9.888}, "sites": [["Ba", "2a", 0, 0, 0], ["Sn", "2c", "1/3", "2/3", 0], ["Si", "6k", 0.4479, 0.0503, 0.25], ["O", "6k", 0.4173, 0.2774, 0.25], ["O", "12l", 0.0873, 0.41, 0.1144]], "relaxed_in": "r²SCAN", "starting_structure": "a measured one from the Crystallography Open Database"}, "ground_state": {"method": "r²SCAN", "program": "our DFT code", "energy_above_hull_meV_per_atom": 0, "magnetic_order": "none"}, "notes_on_the_results": {"notes": ["Charges from +1 to −1 were calculated, in a supercell of 84 atoms whose images lie 9.9 Å apart. There, at one mean-value k-point, away from Γ, VASP relaxed ten defect structures with PBEsol, and then, with r²SCAN, the best at each charge that the defect held. A relaxation stops, often at its first step in the second functional, once it is predicted to gain under 4 meV more in the first or 8 meV in the second, and that gain is counted. One that runs out of steps may have up to 50 meV left. The size correction (after Kumagai and Oba) uses a static permittivity of 7.2 to 8.1 by axis. Of two sites it is on the one that is lowest at a charge of −1, by 0.44 eV in PBEsol. Its other charges were started only there, and on another site its levels may differ.", "The study in r²SCAN has these doubts. At a charge of +1, but for the move of the valence-band top to HSE06's, holes are bound hardly more deeply than in the perfect crystal, if at all, and may lie on the host. So that charge isn't counted. Whether a charge more positive than 0 is stable isn't known, since that turns on an energy that this method can't give. The hybrid ran only on its structures, so a level beside a charge of +1 isn't settled here either.", "As the Fermi level rises through the gap, the defect's charge goes from 0 to −1. (0/−1) lies 2.60 eV above the valence-band top and 3.19 eV below the conduction-band bottom. No positive state was found to be stable in the gap (though the crossing (+1/0) lies only 0.37 eV inside the valence band).", "Counting from the valence-band top, the study from r²SCAN's energies, in the same gap, has (+1/0) at 0.26 eV; (0/−1) at 2.67 eV. Not all of that study's levels are settled.", "At a charge of −1, it has 2 Si at 1.66 Å, where O had 2 Si at 1.64 Å. At a charge of 0, with one unpaired electron and 78% of the atoms' spin on one N, it has 2 Si at 1.73 Å, where O had 2 Si at 1.64 Å.", "At a charge of +1, HSE06 leaves a force of 1.3 eV/Å, net of any in the perfect cell, on an atom of a localised state that misses being stable by 0.37 eV, so that state might gain up to some tenths of an eV by relaxing.", "HSE06 often makes so wide a gap too narrow, by a few tenths of an eV or, in the widest, by over 2 eV, so levels may lie further from one edge or both than is given, and one just inside the true gap may be missed."]}, "run_times": {"this_property": ["Our DFT code, r²SCAN single point (28 atoms, 48 k-points): 6 s on 16 vCPUs (AMD EPYC).", "Our DFT code, HSE06 single point with band energies (28 atoms, 18 k-points, bands at 1 k-point): 85 s on 16 vCPUs (AMD EPYC).", "Our DFT code, r²SCAN single point with band energies (28 atoms, 75 k-points, bands at 4 k-points): 21 s on 4 vCPUs (AMD EPYC).", "Our DFT code, r²SCAN DFPT Γ-point phonons, permittivity and Born charges with their ground state (28 atoms, 48 k-points, further k-points of its own for the field's response): 3.0 min on 4 vCPUs (AMD EPYC 9R45).", "pydefect, finite-size charge corrections, 11 runs: 2 to 4 s each on 4 vCPUs, summing to 29 s.", "Its runs, timed or not, include those on the perfect crystal, and the semilocal search for the defect's structures."]}}